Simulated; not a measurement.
{"formula": "Cu2GeSe3", "space_group": "Cc", "property": "point defect", "of": {"defect": "Sb on Ge's site"}, "method": {"name": "r²SCAN supercell at one k-point, searched from several starting structures in PBEsol, corrected for its size, and set against HSE06's band edges", "program": "VASP 6.6.1, with our DFT code for the band edges and the permittivity, and pydefect 0.10.1 for the correction", "known_error": "Twenty donors' levels were 0.15 eV from measured ones on average, but the seven deeper than 0.1 eV were 0.4 off and the worst 1.4; formation energies were 0.5 eV off for Schottky and Frenkel pairs, nearly all in halides, and a like calculation of neutral oxygen vacancies was 0.8 eV off; those tests had no host whose gap r²SCAN closes."}, "notes": ["Aligned by the mean electrostatic potential, HSE06's valence-band top lies 0.48 eV below r²SCAN's, and its conduction-band bottom 0.09 eV below r²SCAN's, whose gap is 0.07 eV with the supercell's settings. Unless it is said below, a deep level stays put while those edges move, so its depth changes by that edge's shift.", "Only the nearest neighbours are listed, so longer bonds may be left out.", "The remaining notes are on the crystal's structure and ground state.", "r²SCAN puts Cu's and Ag's filled d levels too high, so such a compound's gap is typically 0.6 to 1.1 eV too narrow, and can close."], "caution": "Some of these results are doubtful; see the notes after them.", "values": {"host_band_gap_eV": 0.46, "stable_charges": [0, -1], "further_charges_may_be_stable": true, "transition_levels": [{"charges": "0/-1", "above_valence_band_eV": null, "below_conduction_band_eV": null}], "formation_energy_with_fermi_level_at_valence_band_top_eV": {"0": null, "-1": 1.59}, "formation_energy_with_fermi_level_in_mid_gap_eV": 1.37, "growth_for_these_energies": {"favours_the_defect": "most", "chemical_potentials_from_elements_at_0_K_eV": {"Sb": -0.03, "Ge": 0.0}, "in_equilibrium_with": ["the phases into which the crystal would decompose, in its place", "solid GeSe₂ from the Materials Project", "solid Cu₅Ge₂Se₇ (structure by analogy)", "solid GeSbSe (structure by analogy)"]}}, "structure": {"cell": {"a": 6.784, "b": 11.822, "c": 6.826, "beta": 109.16}, "sites": [["Cu", "4a", 0, 0.0842, 0], ["Cu", "4a", 0.0117, 0.2521, 0.5025], ["Ge", "4a", 0.0228, 0.4129, 0.0196], ["Se", "4a", 0.3798, 0.0847, 0.1314], ["Se", "4a", 0.3851, 0.2498, 0.6321], ["Se", "4a", 0.3931, 0.4151, 0.1281]], "relaxed_in": "r²SCAN", "starting_structure": "a measured one from the Crystallography Open Database"}, "ground_state": {"method": "r²SCAN", "program": "our DFT code", "energy_above_hull_meV_per_atom": 12, "magnetic_order": "none"}, "notes_on_the_results": {"notes": ["Charges from +1 to −1 were calculated, in a supercell of 48 atoms whose images lie 10.4 Å apart. There, at one mean-value k-point, away from Γ, VASP relaxed ten defect structures with PBEsol, and then, with r²SCAN, the best at each charge that the defect held. A relaxation stops, often at its first step in the second functional, once it is predicted to gain under 4 meV more in the first or 8 meV in the second, and that gain is counted. One that runs out of steps may have up to 50 meV left. The size correction (after Kumagai and Oba) uses a static permittivity of 14.4 to 19.3 by axis, from our DFT code's perturbation theory with r²SCAN. That functional gives this crystal a direct gap of only 0.12 eV, so the permittivity is a rough one, from a coarse k-mesh that avoids the points of high symmetry.", "The level (0/−1) isn't settled: at a charge of 0, no state was found that holds its hole, but with a calculated band mass of 20 free-electron masses that would be bound too tightly for a hydrogen-like model. It isn't known whether the defect can turn positive.", "At a charge of −1, it has 4 Se at 2.63 to 2.99 Å, where Ge had 4 Se at 2.37 to 2.51 Å, and lies 0.4 Å off the site.", "These energies put the crystal 12 meV per atom above its competing phases of other formulas, which is within the functional's error, so it is taken as level with them, which narrows the chemical potentials' range or fixes them.", "These further numbers aren't settled. By r²SCAN's own states, at +1 and −1, (+1/−1) lies 0.01 eV above the valence-band top. A carrier in a wide orbital is counted from its band edge there, and moves with it from r²SCAN to HSE06. The energy of so spread a hole depends on the cell. At its one k-point, the perfect crystal's highest filled level lies 0.04 eV below the valence-band top. With a calculated band mass of 20 free-electron masses, a hydrogen-like model would bind the hole at a charge of 0 by roughly 1 eV, though it doesn't hold for so tight an orbit.", "The charge +1 would be stable if its energy weren't taken to move with the valence-band top from r²SCAN to HSE06. In our runs HSE06 gave about two thirds of such defects a positive charge, so any level near that band may be wrong, and +1 may be stable.", "These numbers aren't settled, and are only for information. With the Fermi level at the valence-band top, the formation energy came out at 1.45 eV or less at a charge of 0. A bound isn't a run's energy, but that of the next charge with a weakly bound carrier added.", "With the Fermi level at the valence-band top, the formation energy is 1.58 eV at a charge of +1. By these runs that charge is never stable, and in a larger cell the defect may not keep it."]}, "run_times": {"this_property": ["Our DFT code, r²SCAN single point (12 atoms, 36 k-points): 11 s on 4 vCPUs (Intel Xeon 6975P-C).", "Our DFT code, HSE06 single point with band energies, 2 runs (12 atoms, 4×4×4 k-mesh): 3.0 min (bands at 4 k-points) and 3.8 min (bands at 5 k-points) on 16 vCPUs (AMD EPYC).", "Our DFT code, HSE06 single point (12 atoms, 4×4×4 k-mesh): 2.2 min on 16 vCPUs (AMD EPYC).", "Our DFT code, r²SCAN single point with band energies (12 atoms, 80 k-points, bands at 4 k-points): 23 s on 4 vCPUs (AMD EPYC).", "Our DFT code, r²SCAN DFPT permittivity and Born charges with their ground state (12 atoms, 36 k-points): 4.6 min on 16 vCPUs (AMD EPYC).", "Our DFT code, r²SCAN DFPT Γ-point phonons with their ground state (12 atoms, 36 k-points): 34 min on 16 vCPUs (AMD EPYC).", "pydefect, finite-size charge corrections, 9 runs: 2 to 3 s each on 4 vCPUs (AMD EPYC), summing to 23 s.", "Its runs, timed or not, include those on the perfect crystal, and any on an element, but not those behind its hull of competing phases."]}}